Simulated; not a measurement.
{"formula": "Sr2PdPtO6", "space_group": "R-3", "property": "Bader charges", "method": {"name": "r²SCAN, with Bader's analysis of the density", "program": "our DFT code", "known_error": "In our tests on over 100 crystals, our DFT code's and VASP's mean charges of an element differed by 0.01 e in the median, and by about 0.3 e at most, in perchlorates, where our DFT code's match a calculation with all the electrons."}, "notes": ["A Bader charge is not an oxidation state: in a salt it's usually smaller, and in an alloy it also counts how the atoms share the space.", "Our own script averages the atoms' charges, and gives any maximum of the density on a bond between two like atoms of a non-metal or metalloid to those atoms.", "The values leave out spin–orbit coupling."], "caution": "The crystal's structure or ground state is in some doubt; see the notes after the results.", "structure": {"cell": {"a": 5.715, "c": 13.176}, "sites": [["Sr", "6c", 0, 0, 0.2501], ["Pd", "3a", 0, 0, 0], ["Pt", "3b", 0, 0, 0.5], ["O", "18f", 0.0026, 0.4229, 0.2498]], "relaxed_in": "r²SCAN", "starting_structure": "a calculated one from the Alexandria database"}, "values": {"mean_charges_e": {"Sr": 1.63, "Pd": 1.42, "Pt": 1.62, "O": -1.05}, "mean_basin_volumes_Å3": {"Sr": 15.2, "Pd": 11.3, "Pt": 12.2, "O": 11.7}}, "ground_state": {"method": "r²SCAN", "program": "our DFT code", "energy_above_hull_meV_per_atom": 55, "magnetic_order": "none"}, "notes_on_the_results": {"notes": ["The remaining notes are on the crystal's structure and ground state.", "The crystal's relaxation began in space group R3 with 10 atoms in the primitive cell, and ended within 0.03 Å of the higher symmetry of space group R-3.", "In r²SCAN, a gap as narrow as this crystal's is often half the real one, or less."]}, "run_times": {"this_property": ["Our DFT code, r²SCAN single point with Bader charges (10 atoms, 7×7×7 k-mesh): 24 s on 4 vCPUs (AMD EPYC)."]}}